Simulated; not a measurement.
{"formula": "Ba2CaLaS4", "space_group": "P2/m", "property": "electric field gradients and quadrupole couplings", "method": {"name": "r²SCAN+rVV10", "program": "dft", "known_error": "In our tests on 74 crystals, 83 quadrupole couplings of various elements lay typically 10% from the measured ones, and within 25% four times in five, though small ones can be far off."}, "notes": ["The gradients are for atoms at rest. Vzz is the tensor's principal value of largest size. A coupling is the size of eQVzz/h, for the isotope's tabulated quadrupole moment Q (Stone, IAEA, INDC(NDS)-0833, 2021). A site's number counts its element's sites in the structure's order."], "values": {"sites": {"Ba1": {"Vzz_1e21_V_per_m2": -6.0, "asymmetry": 0.09, "isotope": "137Ba", "quadrupole_coupling_size_MHz": 34.2, "highest_NQR_line_MHz": 17.1}, "Ba2": {"Vzz_1e21_V_per_m2": -5.52, "asymmetry": 0.12, "isotope": "137Ba", "quadrupole_coupling_size_MHz": 31.5, "highest_NQR_line_MHz": 15.8}, "Ca": {"Vzz_1e21_V_per_m2": 0.56, "asymmetry": 0.53, "isotope": "43Ca", "quadrupole_coupling_size_MHz": 0.551, "highest_NQR_line_MHz": 0.115}, "La": {"Vzz_1e21_V_per_m2": 3.75, "asymmetry": 0.38, "Vzz_axis": "at 58° to its shortest bond (to S)", "isotope": "139La", "quadrupole_coupling_size_MHz": 18.7, "highest_NQR_line_MHz": 3.95}, "S1": {"Vzz_1e21_V_per_m2": -0.82, "asymmetry": 0.38, "isotope": "33S", "quadrupole_coupling_size_MHz": 1.37, "highest_NQR_line_MHz": 0.704}, "S2": {"Vzz_1e21_V_per_m2": 0.77, "asymmetry": 0.01, "isotope": "33S", "quadrupole_coupling_size_MHz": 1.29, "highest_NQR_line_MHz": 0.643}}}, "structure": {"cell": {"a": 7.359, "b": 4.257, "c": 7.529, "beta": 109.1}, "sites": [["Ba", "1a", 0, 0, 0], ["Ba", "1e", 0.5, 0.5, 0], ["Ca", "1f", 0, 0.5, 0.5], ["La", "1g", 0.5, 0, 0.5], ["S", "2m", 0.2385, 0, 0.7213], ["S", "2n", 0.2559, 0.5, 0.2767]], "relaxed_in": "r²SCAN+rVV10", "starting_structure": "a calculated one from the Alexandria database"}, "ground_state": {"method": "r²SCAN+rVV10", "program": "dft", "energy_above_hull_meV_per_atom": 43, "magnetic_order": "none"}, "notes_on_the_results": {"notes": ["At Ba1, Ba2, Ca, S1 and S2, a coarser mesh of k-points may change the gradient by up to a quarter, or by 0.04 × 10²¹ V/m² where it is small."]}, "run_times": {"this_property": ["r²SCAN+rVV10 single point with electric field gradients, 2 runs (8 atoms): 14 s (864 k-points) and 31 s (1,760 k-points) on 16 vCPUs (AMD EPYC)."]}}